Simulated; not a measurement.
{"material": "amorphous Al₅₂B₂₀Si₁₆Zr₁₂ oxide", "family": "silicate glasses and oxynitrides", "design": {"base": "Al", "second": "Si", "second_percent": 16, "third": "B", "third_percent": 20, "fourth": "Zr", "fourth_percent": 12, "nitrogen": 0}, "nominal_atomic_percent": {"Al": 19.7, "B": 7.58, "O": 62.12, "Si": 6.06, "Zr": 4.55}, "method": "The learned potential PET-MAD-S 1.6 cooled 6 melts of about 100 atoms (starting temperature 3400 to 4100 K) at 93 to 110 K/ps, with its pressure corrected to DFT's, to 45% of their starting temperature, and then to 300 K in a few ps. r²SCAN+rVV10 then relaxed each glass's atoms and volume at 0 K. Springs kept the hot anions from pairing. So fast a quench leaves more disorder than a real glass has, and the composition may really crystallise or unmix. VASP then calculated the cells in r²SCAN+rVV10 at one k-point, without spin. A cell counts as relaxed if no force is over 0.15 eV/Å. A learned potential proposes how the ions follow a strain or a field, and directions in which it slides are pinned. That can leave one cell's modulus a fifth too high. The moduli are Voigt's averages, an upper bound. Neighbours are counted within 1.32 times the cation's usual distance to its three nearest anions, and their means are over the cations. The mean bond length averages each kind of bond's median. The formation energy is from the elements' crystals and molecules, whose runs had their own cutoff and k-meshes, with no correction. The electrons' responses are plain r²SCAN's. The spectrum is of independent electrons on a finer mesh, with the empty bands raised by HSE06's shift. Tauc's line is fitted where α is 30,000 to 200,000 per cm, and no gap is given where it ends well below the cells' lowest transitions. The index is at 633 nm, from ε∞ in a finite field, with that spectrum's dispersion.", "check_against_measurements": {"summary": "Against measurements on dense films and bulk glasses of oxides and oxynitrides, this method's mean error, and its root-mean-square error in a change, were: density 1% low and 5% (45 cases); Young's modulus 18% low and 21% (29 cases); index 1% high and 3% (34 cases); dielectric constant κ 3% low and 37% (76 cases); Tauc gap 13% low and 23% (31 cases, and 1 with no value). Over amorphous materials of all sorts, they were 1% high and 2% for 50 bond lengths, and 1% high and 13% for 53 coordination numbers. No formation energy or thermal conductivity was compared.", "properties": {"density": {"bar": "met", "least_change_taken_as_resolved": "12%"}, "Young's modulus": {"bar": "missed, with an error in a change of 21% (23% among films), against a bar of 11% and 64% for predicting no change", "least_change_taken_as_resolved": "26%"}, "refractive index": {"bar": "missed, with an error in a change of 4.1% among films, against a bar of 3.5% and 19% for predicting no change", "least_change_taken_as_resolved": "7%"}, "dielectric constant κ": {"bar": "missed, with an error in a change of 37% (45% among films), against a bar of 15% and 90% for predicting no change", "least_change_taken_as_resolved": "57%"}, "Tauc gap": {"bar": "missed, with an error in a change of 23%, against a bar of 9% and 39% for predicting no change", "least_change_taken_as_resolved": "26%"}, "mean bond length": {"bar": "missed, with an error in a change of 2.7% among films, against a bar of 2% and 22% for predicting no change", "least_change_taken_as_resolved": "4%"}, "mean coordination number": {"bar": "missed, with an error in a change of 13% (15% among films), against a bar of 10% and 69% for predicting no change", "least_change_taken_as_resolved": "17%"}}}, "density_g_per_cm3": {"mean": 3.164, "standard_error": 0.035, "cells": 6}, "youngs_modulus_gpa": {"mean": 114.802, "standard_error": 2.798, "cells": 5}, "refractive_index": {"mean": 1.683, "standard_error": 0.007, "cells": 4}, "static_dielectric_constant": {"mean": 7.969, "standard_error": 0.201, "cells": 4}, "tauc_gap_ev": {"mean": 5.622, "standard_error": 0.114, "cells": 4}, "mean_coordination": {"mean": 4.366, "standard_error": 0.022, "cells": 6}, "mean_bond_length_angstrom": {"mean": 1.776, "standard_error": 0.003, "cells": 6}, "formation_energy_ev_per_atom": {"mean": -3.071, "standard_error": 0.007, "cells": 6}, "reuss_lower_bound_on_youngs_modulus_gpa": 104.69, "neighbours": {"Al": {"O": {"number": 4.483, "median_distance_angstrom": 1.805}}, "B": {"O": {"number": 3.196, "median_distance_angstrom": 1.386}}, "O": {"Al": {"number": 1.422, "median_distance_angstrom": 1.805}, "B": {"number": 0.395, "median_distance_angstrom": 1.386}, "Si": {"number": 0.39, "median_distance_angstrom": 1.628}, "Zr": {"number": 0.457, "median_distance_angstrom": 2.15}}, "Si": {"O": {"number": 4.028, "median_distance_angstrom": 1.628}}, "Zr": {"O": {"number": 6.296, "median_distance_angstrom": 2.15}}}, "spectrum": {"note": "Near and below the gap it includes the defect states that so fast a quench leaves.", "photon_energy_ev": [4.6, 5.1, 5.6, 6.1, 6.6, 7.1, 7.6, 8.1, 8.6], "epsilon_2": [0.0, 0.001, 0.021, 0.124, 0.316, 0.715, 1.061, 1.361, 1.502]}, "notes_on_the_results": {"remarks": ["Cell 3 gave no elastic constants. They came out unstable, which this method's noise can cause.", "HSE06's highest filled and lowest empty levels at Γ, which may be a defect's, lie 5.37, 5.43, 5.53, 5.23 eV apart in the cells. It puts the six levels on each side of the gap 1.24 eV further apart, on average, than r²SCAN does.", "Tauc's line is fitted to the cells' mean r²SCAN spectrum of independent electrons, raised by that much, where α is 30,000 to 200,000 cm⁻¹. α first reaches 10,000 cm⁻¹ at 5.85 eV and 100,000 cm⁻¹ at 6.90 eV.", "The cells' own indices are 1.699, 1.669, 1.676, 1.689, and those cells' mean density is 3.127 g/cm³."]}, "run_times": ["melt and quench on the learned potential PET-MAD-S 1.6 (with VASP's single points, to correct its pressure), 6 runs (98 to 103 atoms): 6,035 to 6,492 s each on 4 vCPUs (AMD EPYC).", "r²SCAN+rVV10 relaxation in VASP, 6 runs (98 to 103 atoms): 333 to 875 s each on 16 vCPUs (AMD EPYC, Intel Xeon).", "r²SCAN response to a field in VASP, 4 runs (98 to 103 atoms): 1,239 to 1,601 s each on 16 vCPUs (AMD EPYC).", "r²SCAN+rVV10 force constants in VASP, 4 runs (98 to 103 atoms): 547 to 583 s each on 16 vCPUs (AMD EPYC, Intel Xeon).", "r²SCAN+rVV10 elastic constants in VASP, 5 runs (98 to 103 atoms): 681 to 996 s each on 16 vCPUs (AMD EPYC, Intel Xeon).", "HSE06 levels in VASP, 4 runs (98 to 103 atoms): 125 to 235 s each on 16 vCPUs (AMD EPYC, Intel Xeon).", "r²SCAN optical spectrum in VASP, 4 runs (98 to 103 atoms): 400 to 758 s each on 16 vCPUs (AMD EPYC, Intel Xeon).", "r²SCAN+rVV10 elastic constants in VASP, with no result: 612 s on 16 vCPUs (AMD EPYC)."]}